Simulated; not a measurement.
{"formula": "Cr4GaGeN2", "space_group": "P-6m2", "property": "Bader charges", "method": {"name": "r²SCAN, with Bader's analysis of the density", "program": "our DFT code", "known_error": "In our tests on over 100 crystals, our DFT code's and VASP's mean charges of an element differed by 0.01 e in the median, and by about 0.3 e at most, in perchlorates, where our DFT code's match a calculation with all the electrons."}, "notes": ["A Bader charge is not an oxidation state: in a salt it's usually smaller, and in an alloy it also counts how the atoms share the space.", "Our own script averages the atoms' charges, and gives any maximum of the density on a bond between two like atoms of a non-metal or metalloid to those atoms.", "Electrons between the atoms, as in an electride, count as an atom's unless the density has a maximum there.", "The remaining notes are on the crystal's structure and ground state.", "r²SCAN can give a metal moments that are too large, or that the real one lacks, and can choose the wrong order."], "caution": "The crystal's structure or ground state is in some doubt; see the notes after the results.", "values": {"mean_charges_e": {"Cr": 1.1, "Ga": -0.53, "Ge": -0.68, "N": -1.59}, "mean_basin_volumes_Å3": {"Cr": 9.7, "Ga": 17.4, "Ge": 17.4, "N": 10.0}}, "structure": {"cell": {"a": 2.921, "c": 12.69}, "sites": [["Cr", "2g", 0, 0, 0.3451], ["Cr", "2h", "1/3", "2/3", 0.1633], ["Ga", "1a", 0, 0, 0], ["Ge", "1d", "1/3", "2/3", 0.5], ["N", "2i", "2/3", "1/3", 0.2503]], "relaxed_in": "r²SCAN", "starting_structure": "a calculated one, made by putting other elements into a structure from the Materials Project or the Crystallography Open Database and relaxing it with the learned potential PET-OMat"}, "ground_state": {"method": "r²SCAN", "program": "our DFT code", "energy_above_hull_meV_per_atom": 65, "magnetic_order": "antiferromagnetic"}, "notes_on_the_results": {"notes": ["The remaining notes are on the crystal's structure and ground state.", "In its magnetic order, a distortion strains the crystal by up to 2.7% and shifts atoms by up to 0.09 Å, which is averaged out in the structure that is given."]}, "run_times": {"this_property": ["Our DFT code, r²SCAN single point with Bader charges (16 atoms, 468 k-points, spin-polarised): 47 s on 16 vCPUs (AMD EPYC)."]}}